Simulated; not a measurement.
{"material": "amorphous SiO₂/largely crystalline HfO₂ with an oxide layer of 50% Mo and 50% Yb", "family": "dipole layers between amorphous silica and largely crystalline hafnia", "design": {"dopant": "Yb", "codopant": "Mo", "share": 50}, "added_cations_1e14_per_cm2": {"Mo": 3.63, "Yb": 3.63}, "method": "Learned potentials made this structure. NEP89 quenched the two films, and PET-MAD relaxed them, and then, with every mass set to 25 u, melted the middle of the stack at 5000 K, held it at 3200 K for 4.5 ps, cooled it to 1400 K in 9 ps and then to 100 K, and relaxed it. r²SCAN in VASP at 420 eV (PAW, Γ point, dipole correction) then relaxed it for up to 12 steps, towards 0.12 eV/Å. Atoms tagged 0 stayed where the potentials put them, and those tagged 2 moved as one body. A threshold shift is the vacuum step of a blank, which is the same stack with a layer of HfO₂, less this stack's. The learned potential is poor for open 4f shells, so it melted Lu in place of Yb, and only the DFT relaxation tells the two apart. There Yb is trivalent, with its 4f electrons held in the core, so their levels are left out of the gap. Our DFT code has no PAW file of Eu, Gd or Yb with 4f in the core, so VASP calculated these cells. The undoped ones are our DFT code's.", "check_against_measurements": "This method missed its check: for six elements, differences between mean shifts were 0.32 V off, where 0.25 was allowed and predicting no change gives 0.44. That supports a large change's direction, and not its size. The other quantities are unchecked. No measured shift was compared for Mo. No measured shift was compared for Yb.", "limits": "There is no silicon channel, gate metal or fixed charge, and the layer was put at the interface by hand. The potentials have no explicit long-range electrostatics. PET-MAD's energies favour large dipoles more than r²SCAN's do, so it probably exaggerates differences between layers. The slab's free faces can set its gap. The melt's height is fixed by an assumed volume for each oxide, which the added thickness mostly repeats.", "note": "This is one small glass. Its step scatters from glass to glass by 0.6 to 1.2 V, depending on the layer, so only the mean of many is a prediction. A state's shares are of its weight inside VASP's PAW spheres, and another division would give other shares.", "zero_of_the_shifts": "The blank only adds HfO₂ to HfO₂, which should shift nothing, yet its vacuum step lies 0.26 ± 0.05 V from that of the stack with no layer, for an unknown cause. So the zero of these shifts is unsure by about that much, and those from the blank were mostly more negative than the measured ones. This layer's mean shift is negative from the blank and positive from the stack with no layer, so the calculation doesn't show which way it moves a threshold.", "threshold_shift_of_all_cells_V": {"mean": -0.118, "standard_error": 0.078, "cells": 128, "mean_from_the_stack_with_no_layer": 0.147}, "r2SCAN": {"vacuum_step_hafnia_less_silica_eV": -1.735, "slab_gap_eV": 2.693, "highest_filled_state_shares": {"O": 0.95, "Si": 0.01, "Hf": 0.0, "Mo": 0.01, "Yb": 0.03}, "lowest_empty_state_shares": {"O": 0.24, "Si": 0.0, "Hf": 0.03, "Mo": 0.71, "Yb": 0.03}, "threshold_shift_V": 0.307, "largest_force_left_eV_per_angstrom": 0.434, "dopants": {"Mo": {"effective_coordination_number": 3.91, "oxygen_bond_angstrom": 1.789, "share_of_its_oxygens_on_Si": 0.12, "share_of_its_oxygens_on_Hf": 0.38}, "Yb": {"effective_coordination_number": 4.63, "oxygen_bond_angstrom": 2.16, "share_of_its_oxygens_on_Si": 0.39, "share_of_its_oxygens_on_Hf": 0.28}}, "Si_O_Si_bridges": 44, "oxygens_on_one_Si": 8, "O_O_bonds": 0}, "structure_from_the_learned_potentials": {"cell_angstrom": [10.5, 10.5, 30.0], "elements": "O Si Si Si O O O Si O O O Si Si O Si O Si Si Si O Si O O Si O O O Si Si O O O O O Si O O Si O O Si O O O O Si O O Si O O O O Si O Si O O O Si Si O O Si O O O O O O O O O O O O O O O Hf O O O Hf O O O Hf O O Hf O Hf O O O O Hf O O O Hf O O Hf O O Hf Hf Hf O O O Hf O Hf O O O O O Hf Hf Hf Hf O O O Hf Hf O O Hf O O O Hf Hf Hf O Hf O O O O O Mo O O Mo O Yb Yb O Mo O O O Yb O O O O Mo O O O O O Yb", "tags": "00111100000110111001000110100110001110100111110011010100111110001101111012212111111212121221211121122221122121122121221212122111122212221121222111111111111111111111111111", "positions_angstrom": [[3.377, 3.662, 5.945], [4.443, 4.417, 6.929], [7.263, 6.689, 9.075], [5.668, 2.046, 11.196], [8.371, 9.461, 14.15], [9.26, 6.287, 11.478], [4.053, 10.207, 8.394], [3.452, 9.07, 7.391], [10.32, 10.194, 5.759], [0.429, 7.787, 7.042], [9.6, 4.135, 7.257], [3.516, 8.798, 12.177], [4.799, 10.088, 9.831], [0.727, 4.237, 5.301], [5.623, 7.245, 13.603], [5.822, 2.013, 12.782], [9.656, 7.633, 10.629], [1.226, 7.245, 8.39], [0.24, 4.218, 8.375], [4.736, 5.854, 13.11], [5.361, 7.169, 6.873], [0.87, 9.965, 8.214], [9.397, 2.346, 5.268], [9.097, 9.945, 12.685], [0.658, 1.275, 10.147], [4.699, 8.564, 6.487], [7.108, 3.372, 15.693], [9.644, 3.925, 5.67], [10.428, 0.563, 8.889], [2.401, 4.876, 13.213], [8.986, 0.048, 9.447], [4.219, 6.012, 6.806], [7.773, 5.666, 7.901], [6.551, 6.678, 5.881], [0.908, 2.788, 10.682], [7.045, 1.819, 10.324], [10.356, 3.699, 9.828], [0.819, 9.331, 6.714], [5.051, 3.515, 10.856], [2.749, 7.837, 8.229], [1.814, 3.294, 6.148], [8.46, 7.728, 9.49], [4.588, 0.969, 10.638], [4.827, 8.557, 13.146], [7.562, 4.566, 12.691], [3.278, 5.873, 12.268], [6.019, 4.172, 6.536], [0.948, 5.666, 8.487], [7.613, 0.291, 10.261], [6.41, 9.885, 9.642], [9.992, 1.498, 7.635], [9.739, 8.751, 11.794], [1.41, 1.772, 5.738], [3.757, 4.005, 10.027], [2.364, 9.515, 6.263], [7.235, 5.285, 6.391], [2.705, 7.364, 12.324], [2.457, 3.11, 10.362], [0.558, 7.718, 9.818], [1.338, 3.663, 13.577], [7.715, 5.917, 11.886], [4.112, 3.984, 8.454], [5.928, 7.349, 8.401], [10.37, 1.303, 6.054], [6.879, 5.936, 10.462], [0.332, 4.45, 14.683], [1.483, 3.366, 7.746], [7.832, 10.428, 11.821], [4.123, 8.89, 10.67], [0.597, 3.176, 12.216], [3.427, 5.45, 10.72], [8.346, 4.826, 5.275], [10.408, 1.355, 19.139], [3.441, 5.272, 22.915], [10.44, 0.021, 22.912], [8.683, 1.401, 21.033], [6.94, 7.8, 22.724], [5.263, 3.88, 20.849], [3.45, 6.624, 19.133], [3.41, 8.033, 20.599], [5.225, 6.663, 21.05], [1.657, 1.415, 21.041], [0.056, 4.121, 18.914], [10.441, 3.798, 24.3], [1.687, 9.173, 20.879], [8.689, 2.505, 24.672], [8.599, 3.91, 20.529], [1.69, 1.135, 23.194], [5.231, 5.602, 17.359], [5.19, 7.757, 24.68], [3.441, 3.797, 24.297], [5.107, 9.545, 17.266], [5.192, 1.134, 23.194], [4.62, 4.028, 15.494], [1.711, 6.636, 21.041], [1.686, 3.909, 20.824], [3.439, 2.546, 22.711], [8.732, 0.066, 19.318], [5.221, 1.359, 21.034], [1.694, 4.945, 24.731], [3.44, 0.019, 22.908], [8.69, 6.39, 23.211], [1.69, 2.504, 24.665], [3.482, 4.12, 19.057], [1.75, 5.328, 19.382], [8.691, 10.201, 24.728], [10.441, 5.274, 22.919], [7.001, 7.996, 20.598], [10.439, 9.054, 24.307], [1.626, 0.104, 19.389], [1.721, 5.116, 17.052], [5.19, 2.503, 24.666], [10.433, 2.55, 22.713], [8.849, 5.415, 19.222], [5.191, 4.944, 24.73], [10.452, 8.033, 20.599], [10.431, 7.801, 22.725], [8.688, 7.758, 24.686], [10.435, 9.36, 19.034], [6.939, 2.548, 22.712], [2.859, 7.821, 16.443], [8.69, 1.138, 23.197], [6.916, 2.654, 20.564], [5.193, 6.386, 23.208], [6.942, 3.797, 24.299], [8.679, 9.187, 20.85], [5.217, 9.158, 20.695], [0.039, 2.635, 16.666], [5.196, 0.073, 19.265], [3.44, 9.053, 24.303], [6.942, 5.273, 22.916], [1.692, 10.2, 24.725], [10.437, 2.756, 20.558], [5.189, 10.2, 24.726], [1.688, 7.758, 24.678], [8.692, 4.946, 24.732], [5.113, 5.355, 19.461], [3.457, 2.724, 20.593], [6.941, 9.052, 24.306], [6.629, 3.922, 18.633], [1.691, 6.387, 23.208], [6.941, 0.02, 22.912], [3.438, 7.798, 22.723], [8.693, 6.628, 20.99], [0.354, 9.34, 15.464], [3.433, 10.221, 15.198], [9.152, 9.357, 15.803], [5.561, 7.098, 15.222], [2.581, 9.992, 12.575], [3.287, 9.508, 16.76], [7.062, 9.164, 18.873], [6.015, 3.765, 13.737], [1.562, 0.399, 14.084], [6.989, 6.551, 19.04], [5.842, 3.565, 16.882], [10.191, 0.47, 13.175], [10.492, 6.606, 19.133], [1.914, 0.038, 17.285], [3.624, 5.849, 16.018], [8.745, 0.072, 17.0], [5.226, 2.026, 17.236], [3.465, 1.274, 19.206], [8.433, 7.874, 16.469], [0.11, 4.299, 16.528], [6.952, 1.21, 19.137], [2.007, 2.424, 14.283], [3.318, 9.313, 18.965], [7.056, 7.1, 12.867], [9.087, 5.09, 17.064], [6.413, 7.706, 17.206]]}, "structure_after_r2SCAN": {"cell_angstrom": [10.5, 10.5, 30.0], "elements": "O Si Si Si O O O Si O O O Si Si O Si O Si Si Si O Si O O Si O O O Si Si O O O O O Si O O Si O O Si O O O O Si O O Si O O O O Si O Si O O O Si Si O O Si O O O O O O O O O O O O O O O Hf O O O Hf O O O Hf O O Hf O Hf O O O O Hf O O O Hf O O Hf O O Hf Hf Hf O O O Hf O Hf O O O O O Hf Hf Hf Hf O O O Hf Hf O O Hf O O O Hf Hf Hf O Hf O O O O O Mo O O Mo O Yb Yb O Mo O O O Yb O O O O Mo O O O O O Yb", "tags": "00111100000110111001000110100110001110100111110011010100111110001101111012212111111212121221211121122221122121122121221212122111122212221121222111111111111111111111111111", "positions_angstrom": [[3.377, 3.662, 5.945], [4.443, 4.417, 6.929], [7.27, 6.689, 9.064], [5.663, 1.979, 11.126], [8.495, 9.322, 14.084], [9.356, 6.239, 11.39], [4.053, 10.207, 8.394], [3.452, 9.07, 7.391], [10.32, 10.194, 5.759], [0.429, 7.787, 7.042], [9.6, 4.135, 7.257], [3.619, 8.674, 12.211], [4.796, 10.028, 9.839], [0.727, 4.237, 5.301], [5.77, 7.056, 13.547], [5.882, 1.892, 12.7], [9.683, 7.628, 10.592], [1.226, 7.245, 8.39], [0.24, 4.218, 8.375], [4.874, 5.696, 13.039], [5.361, 7.169, 6.873], [0.87, 9.965, 8.214], [9.397, 2.346, 5.268], [9.239, 9.946, 12.687], [0.65, 1.247, 10.16], [4.699, 8.564, 6.487], [7.391, 3.058, 15.459], [9.644, 3.925, 5.67], [10.428, 0.563, 8.889], [2.551, 4.715, 13.167], [8.984, 0.014, 9.407], [4.219, 6.012, 6.806], [7.773, 5.666, 7.901], [6.551, 6.678, 5.881], [0.924, 2.757, 10.671], [7.013, 1.768, 10.218], [10.37, 3.677, 9.829], [0.819, 9.331, 6.714], [5.058, 3.46, 10.844], [2.749, 7.837, 8.229], [1.814, 3.294, 6.148], [8.468, 7.727, 9.477], [4.552, 0.925, 10.605], [4.983, 8.38, 13.105], [7.722, 4.414, 12.546], [3.384, 5.766, 12.263], [6.019, 4.172, 6.536], [0.948, 5.666, 8.487], [7.648, 0.267, 10.27], [6.422, 9.802, 9.774], [9.992, 1.498, 7.635], [9.772, 8.739, 11.754], [1.41, 1.772, 5.738], [3.768, 3.973, 10.015], [2.364, 9.515, 6.263], [7.235, 5.285, 6.391], [2.809, 7.249, 12.395], [2.466, 3.09, 10.349], [0.583, 7.742, 9.802], [1.515, 3.494, 13.521], [7.834, 5.798, 11.8], [4.112, 3.984, 8.454], [5.928, 7.349, 8.401], [10.37, 1.303, 6.054], [6.928, 5.881, 10.428], [0.536, 4.209, 14.678], [1.483, 3.366, 7.746], [8.027, 10.577, 11.84], [4.131, 8.817, 10.674], [0.649, 3.089, 12.221], [3.479, 5.426, 10.693], [8.346, 4.826, 5.275], [10.827, 0.835, 18.92], [3.873, 4.732, 22.66], [10.872, -0.519, 22.657], [9.11, 0.864, 20.799], [7.372, 7.259, 22.47], [5.671, 3.344, 20.655], [3.85, 6.108, 18.823], [3.816, 7.504, 20.337], [5.614, 6.139, 20.812], [2.088, 0.878, 20.803], [0.454, 3.602, 18.71], [10.873, 3.258, 24.045], [2.113, 8.632, 20.651], [9.121, 1.964, 24.417], [9.005, 3.356, 20.304], [2.122, 0.594, 22.939], [5.719, 5.172, 17.209], [5.621, 7.216, 24.425], [3.873, 3.256, 24.042], [5.5, 9.029, 17.077], [5.624, 0.594, 22.939], [4.846, 3.641, 15.449], [2.168, 6.098, 20.802], [2.112, 3.355, 20.576], [3.871, 2.005, 22.456], [9.152, -0.465, 19.103], [5.642, 0.822, 20.796], [2.126, 4.404, 24.476], [3.872, -0.522, 22.654], [9.122, 5.85, 22.957], [2.122, 1.964, 24.41], [3.924, 3.603, 18.834], [2.16, 4.792, 19.172], [9.123, 9.661, 24.473], [10.873, 4.734, 22.664], [7.419, 7.481, 20.38], [10.871, 8.514, 24.052], [2.034, -0.427, 19.165], [2.06, 4.649, 16.961], [5.622, 1.963, 24.411], [10.865, 2.009, 22.458], [9.246, 4.908, 19.071], [5.623, 4.403, 24.475], [10.874, 7.513, 20.376], [10.863, 7.261, 22.47], [9.12, 7.218, 24.432], [10.854, 8.838, 18.84], [7.371, 2.007, 22.457], [3.163, 7.49, 16.07], [9.122, 0.597, 22.942], [7.32, 2.121, 20.332], [5.624, 5.846, 22.953], [7.374, 3.256, 24.045], [9.097, 8.643, 20.622], [5.615, 8.614, 20.42], [0.35, 2.159, 16.419], [5.637, -0.45, 19.017], [3.872, 8.512, 24.048], [7.374, 4.732, 22.662], [2.124, 9.659, 24.47], [10.85, 2.214, 20.331], [5.621, 9.659, 24.471], [2.12, 7.218, 24.424], [9.124, 4.405, 24.477], [5.541, 4.823, 19.267], [3.883, 2.186, 20.354], [7.372, 8.512, 24.051], [6.961, 3.367, 18.466], [2.122, 5.847, 22.953], [7.373, -0.521, 22.657], [3.87, 7.257, 22.468], [9.122, 6.105, 20.8], [0.617, 8.902, 15.22], [3.854, 10.025, 15.092], [9.432, 8.947, 15.608], [5.801, 6.793, 15.146], [2.707, 9.864, 12.668], [3.679, 9.119, 16.538], [7.475, 8.641, 18.665], [6.182, 3.636, 13.61], [1.782, 0.25, 14.233], [7.428, 6.024, 18.885], [6.159, 3.085, 16.692], [10.39, 0.341, 13.304], [10.904, 6.071, 18.949], [2.232, -0.42, 17.074], [3.932, 5.475, 16.138], [9.125, -0.406, 16.904], [5.673, 1.474, 16.983], [3.9, 0.739, 18.976], [8.766, 7.398, 16.188], [0.401, 3.839, 16.473], [7.368, 0.676, 18.931], [2.256, 2.274, 14.19], [3.686, 8.791, 18.713], [7.203, 6.953, 12.817], [9.339, 4.568, 16.994], [6.832, 7.193, 17.053]]}, "run_times": ["melt and quench of 2 cells with the learned potential PET-MAD, 64 runs (170 atoms): 2,215 to 4,688 s each on 4 vCPUs (AMD EPYC, Intel Xeon).", "r²SCAN relaxation in VASP, 128 runs (170 atoms): 1,305 to 7,396 s each on 16 vCPUs (AMD EPYC, Intel Xeon).", "HSE06 single point in VASP, 4 runs (170 atoms): 1,923 to 3,424 s each on 16 vCPUs (AMD EPYC, Intel Xeon)."]}